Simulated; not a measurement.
{"material": "amorphous SiO₂/largely crystalline HfO₂ with an oxide layer of 75% Be and 25% Th", "family": "dipole layers between amorphous silica and largely crystalline hafnia", "design": {"dopant": "Be", "codopant": "Th", "share": 25}, "added_cations_1e14_per_cm2": {"Be": 5.44, "Th": 1.81}, "method": "Learned potentials made this structure. NEP89 quenched the two films, and PET-MAD relaxed them, and then, with every mass set to 25 u, melted the middle of the stack at 5000 K, held it at 3200 K for 4.5 ps, cooled it to 1400 K in 9 ps and then to 100 K, and relaxed it. r²SCAN at 500 eV (PAW, Γ point, dipole correction) then relaxed it for up to 12 steps, towards 0.12 eV/Å. Atoms tagged 0 stayed where the potentials put them, and those tagged 2 moved as one body. The undoped stacks' and crystalline oxides' values were calculated beforehand in the DFT code, with the same PAW files. A threshold shift is the vacuum step of a blank, which is the same stack with a layer of HfO₂, less this stack's.", "check_against_measurements": "This method missed its check: for six elements, differences between mean shifts were 0.32 V off, where 0.25 was allowed and predicting no change gives 0.44. That supports a large change's direction, and not its size. The other quantities are unchecked. No measured shift was compared for Be. No measured shift was compared for Th.", "limits": "There is no silicon channel, gate metal or fixed charge, and the layer was put at the interface by hand. The potentials have no explicit long-range electrostatics. PET-MAD's energies favour large dipoles more than r²SCAN's do, so it probably exaggerates differences between layers. The slab's free faces can set its gap. The melt's height is fixed by an assumed volume for each oxide, which the added thickness mostly repeats.", "note": "This is one small glass. Its step scatters from glass to glass by 0.6 to 1.2 V, depending on the layer, so only the mean of many is a prediction. A state's shares are as the DFT code divides it among the atoms, and another division would give other shares.", "zero_of_the_shifts": "The blank only adds HfO₂ to HfO₂, which should shift nothing, yet its vacuum step lies 0.26 ± 0.05 V from that of the stack with no layer, for an unknown cause. So the zero of these shifts is unsure by about that much, and those from the blank were mostly more negative than the measured ones. This layer's mean shift is negative from the blank and positive from the stack with no layer, so the calculation doesn't show which way it moves a threshold.", "threshold_shift_of_all_cells_V": {"mean": -0.109, "standard_error": 0.065, "cells": 127, "mean_from_the_stack_with_no_layer": 0.157}, "r2SCAN": {"vacuum_step_hafnia_less_silica_eV": -1.853, "slab_gap_eV": 4.1, "highest_filled_state_shares": {"O": 0.93, "Si": 0.04, "Hf": 0.02, "Be": 0.02, "Th": 0.0}, "lowest_empty_state_shares": {"O": 0.42, "Si": 0.0, "Hf": 0.3, "Be": 0.01, "Th": 0.27}, "threshold_shift_V": 0.558, "largest_force_left_eV_per_angstrom": 0.057, "dopants": {"Be": {"effective_coordination_number": 3.26, "oxygen_bond_angstrom": 1.593, "share_of_its_oxygens_on_Si": 0.6, "share_of_its_oxygens_on_Hf": 0.55}, "Th": {"effective_coordination_number": 5.72, "oxygen_bond_angstrom": 2.384, "share_of_its_oxygens_on_Si": 0.36, "share_of_its_oxygens_on_Hf": 0.86}}, "Si_O_Si_bridges": 37, "oxygens_on_one_Si": 22, "O_O_bonds": 0}, "structure_from_the_learned_potentials": {"cell_angstrom": [10.5, 10.5, 28.0], "elements": "O O Si O O O O Si O O O Si O O O Si O Si Si O O O O O O O Si O Si Si O O O Si O O Si O Si O Si O O O O Si O O Si O Si O O O O Si O O Si O O Si Si O O Si Si O Si Si O O O O Hf O O O O O O O O O Hf Hf O Hf Hf O O Hf O Hf O O O Hf O Hf Hf O O O O O O Hf Hf O O O Hf Hf O O Hf O Hf O O Hf O O O Hf O O O O Hf Hf O Hf O O O Hf O O O O Hf Hf O O Be O O Th Th Be Be Be O Be O O O Be O O", "tags": "100010011000011001001011001001101010111110011001111100111000010011110011221211122212221211122112112121212221221112121211222212211112221121112121111111111111111111", "positions_angstrom": [[6.497, 9.059, 9.801], [10.329, 9.98, 5.372], [3.38, 1.358, 6.075], [6.757, 5.049, 8.269], [0.617, 9.692, 9.996], [6.169, 8.656, 5.572], [4.841, 9.188, 7.754], [4.88, 9.634, 16.19], [7.146, 5.796, 15.252], [3.032, 5.545, 5.147], [8.821, 7.913, 5.448], [7.364, 7.682, 6.115], [7.902, 3.769, 6.3], [8.619, 7.353, 10.048], [2.886, 2.183, 10.186], [0.332, 0.782, 6.19], [10.494, 8.426, 7.48], [4.049, 2.079, 9.123], [10.331, 9.633, 8.57], [9.469, 2.91, 8.296], [10.428, 6.523, 11.956], [4.723, 3.605, 8.896], [4.68, 6.285, 9.35], [5.02, 0.772, 9.538], [10.488, 4.592, 6.592], [1.016, 7.548, 5.181], [10.105, 3.719, 9.605], [3.54, 8.05, 5.809], [9.413, 3.357, 6.736], [4.031, 7.197, 10.555], [1.389, 2.774, 13.989], [0.295, 0.471, 7.794], [9.091, 4.766, 10.36], [10.304, 8.426, 5.85], [2.552, 6.769, 10.863], [1.853, 0.997, 5.755], [0.465, 9.977, 11.578], [8.896, 9.03, 14.324], [5.224, 3.722, 12.181], [6.134, 4.647, 13.222], [1.969, 1.317, 13.538], [9.912, 2.078, 5.868], [6.963, 6.157, 5.812], [5.924, 4.648, 10.914], [0.824, 4.674, 9.054], [3.625, 4.202, 5.913], [1.872, 6.428, 7.312], [1.362, 0.872, 12.001], [7.831, 8.44, 9.152], [4.032, 8.795, 10.173], [5.523, 4.91, 9.319], [0.191, 2.642, 10.607], [3.558, 1.579, 7.682], [3.666, 2.724, 5.224], [5.636, 2.19, 12.139], [5.078, 9.661, 9.279], [5.76, 8.477, 16.866], [4.324, 0.111, 5.608], [2.386, 6.914, 5.829], [5.187, 4.408, 6.281], [7.48, 7.823, 7.715], [8.213, 9.956, 13.167], [4.714, 9.126, 6.153], [2.556, 3.998, 7.137], [9.412, 10.168, 12.055], [9.068, 6.206, 11.137], [7.09, 4.353, 14.56], [3.705, 4.1, 12.49], [6.7, 4.818, 6.658], [1.29, 4.928, 7.548], [6.772, 9.383, 12.61], [8.776, 9.729, 8.948], [6.416, 5.688, 22.789], [1.166, 8.442, 21.028], [2.405, 4.816, 13.882], [1.158, 5.714, 20.837], [4.32, 9.326, 13.008], [3.553, 1.322, 13.62], [2.917, 9.093, 19.152], [4.67, 8.444, 21.016], [4.668, 0.468, 20.831], [6.416, 0.438, 22.784], [9.847, 1.431, 18.7], [2.914, 5.689, 22.782], [9.919, 9.562, 21.326], [8.164, 1.724, 22.421], [4.239, 10.371, 17.541], [8.165, 6.973, 22.418], [0.925, 2.627, 18.829], [2.538, 1.374, 18.476], [4.49, 6.37, 18.192], [4.666, 1.726, 22.415], [4.665, 3.192, 21.026], [2.777, 5.106, 17.506], [0.52, 5.116, 14.654], [9.916, 8.126, 22.853], [1.592, 6.663, 17.889], [8.341, 0.133, 18.694], [6.414, 8.129, 22.84], [8.522, 4.697, 18.067], [4.666, 6.978, 22.41], [3.605, 8.924, 15.545], [6.414, 2.879, 22.85], [6.842, 1.388, 17.831], [1.162, 3.189, 21.025], [9.913, 5.684, 22.789], [8.172, 8.438, 21.028], [10.368, 9.94, 15.708], [9.911, 4.308, 21.318], [9.912, 2.877, 22.846], [9.794, 9.174, 19.202], [10.027, 4.185, 19.214], [1.058, 8.311, 18.726], [2.912, 4.31, 21.318], [1.424, 0.06, 14.431], [2.919, 8.128, 22.839], [2.369, 8.586, 14.061], [9.919, 0.436, 22.797], [7.659, 1.497, 15.869], [1.236, 9.764, 17.312], [2.913, 2.878, 22.845], [2.919, 9.561, 21.314], [8.171, 0.463, 20.84], [4.667, 5.713, 20.833], [8.609, 10.187, 16.755], [1.164, 1.725, 22.417], [2.92, 0.437, 22.782], [0.663, 8.151, 15.14], [2.321, 6.732, 13.355], [6.471, 9.42, 19.246], [10.309, 3.349, 15.389], [6.416, 4.31, 21.32], [8.162, 3.185, 21.026], [1.163, 6.975, 22.417], [1.109, 3.561, 17.016], [6.652, 4.565, 18.947], [8.163, 5.713, 20.836], [4.882, 8.334, 18.629], [2.689, 3.939, 19.208], [4.618, 3.894, 17.554], [1.161, 0.466, 20.836], [9.74, 1.391, 15.249], [6.422, 9.561, 21.315], [5.393, 0.561, 13.318], [5.249, 7.076, 11.781], [5.696, 0.256, 15.351], [5.384, 5.076, 18.238], [7.9, 6.285, 12.29], [3.221, 5.027, 15.571], [9.246, 6.57, 14.633], [4.721, 2.067, 18.65], [5.48, 8.485, 12.424], [2.625, 10.404, 17.948], [1.432, 7.098, 11.874], [8.701, 4.102, 14.232], [6.401, 5.904, 12.066], [9.221, 6.075, 16.892], [6.484, 2.998, 15.202], [7.59, 0.834, 13.808], [1.527, 2.014, 10.752], [1.267, 8.781, 12.293], [8.686, 3.209, 16.754]]}, "structure_after_r2SCAN": {"cell_angstrom": [10.5, 10.5, 28.0], "elements": "O O Si O O O O Si O O O Si O O O Si O Si Si O O O O O O O Si O Si Si O O O Si O O Si O Si O Si O O O O Si O O Si O Si O O O O Si O O Si O O Si Si O O Si Si O Si Si O O O O Hf O O O O O O O O O Hf Hf O Hf Hf O O Hf O Hf O O O Hf O Hf Hf O O O O O O Hf Hf O O O Hf Hf O O Hf O Hf O O Hf O O O Hf O O O O Hf Hf O Hf O O O Hf O O O O Hf Hf O O Be O O Th Th Be Be Be O Be O O O Be O O", "tags": "100010011000011001001011001001101010111110011001111100111000010011110011221211122212221211122112112121212221221112121211222212211112221121112121111111111111111111", "positions_angstrom": [[6.496, 9.067, 9.8], [10.329, 9.98, 5.372], [3.38, 1.358, 6.075], [6.757, 5.049, 8.269], [0.662, 9.651, 9.966], [6.169, 8.656, 5.572], [4.841, 9.188, 7.754], [4.991, 9.404, 16.105], [7.212, 5.61, 15.276], [3.032, 5.545, 5.147], [8.821, 7.913, 5.448], [7.364, 7.682, 6.115], [7.902, 3.769, 6.3], [8.579, 7.341, 10.068], [2.887, 2.181, 10.182], [0.332, 0.782, 6.19], [10.494, 8.426, 7.48], [4.049, 2.074, 9.12], [10.331, 9.633, 8.57], [9.469, 2.91, 8.296], [10.444, 6.494, 11.909], [4.723, 3.605, 8.896], [4.726, 6.279, 9.345], [5.012, 0.762, 9.536], [10.488, 4.592, 6.592], [1.016, 7.548, 5.181], [10.11, 3.704, 9.604], [3.54, 8.05, 5.809], [9.413, 3.357, 6.736], [4.055, 7.167, 10.547], [1.446, 2.652, 13.953], [0.295, 0.471, 7.794], [9.083, 4.748, 10.343], [10.304, 8.426, 5.85], [2.576, 6.712, 10.815], [1.853, 0.997, 5.755], [0.537, 9.908, 11.551], [8.976, 8.9, 14.268], [5.286, 3.637, 12.151], [6.181, 4.537, 13.224], [2.059, 1.207, 13.506], [9.912, 2.078, 5.868], [6.963, 6.157, 5.812], [5.964, 4.609, 10.91], [0.825, 4.663, 9.053], [3.625, 4.202, 5.913], [1.872, 6.428, 7.312], [1.427, 0.805, 11.972], [7.826, 8.438, 9.153], [4.045, 8.769, 10.18], [5.541, 4.893, 9.321], [0.202, 2.634, 10.617], [3.558, 1.579, 7.682], [3.666, 2.724, 5.224], [5.714, 2.111, 12.103], [5.071, 9.653, 9.277], [5.89, 8.236, 16.74], [4.324, 0.111, 5.608], [2.386, 6.914, 5.829], [5.187, 4.408, 6.281], [7.48, 7.823, 7.715], [8.289, 9.846, 13.134], [4.714, 9.126, 6.153], [2.556, 3.998, 7.137], [9.491, 10.09, 12.035], [9.067, 6.182, 11.125], [7.138, 4.184, 14.548], [3.761, 4.006, 12.439], [6.7, 4.818, 6.658], [1.29, 4.928, 7.548], [6.848, 9.288, 12.572], [8.784, 9.721, 8.97], [6.537, 5.319, 22.714], [1.287, 8.073, 20.954], [2.437, 4.689, 13.811], [1.279, 5.345, 20.762], [4.382, 9.277, 12.975], [3.639, 1.261, 13.628], [3.03, 8.807, 19.08], [4.791, 8.075, 20.942], [4.789, 0.1, 20.757], [6.537, 0.069, 22.71], [9.982, 1.129, 18.63], [3.034, 5.32, 22.708], [10.04, 9.193, 21.251], [8.285, 1.356, 22.347], [4.364, 10.072, 17.499], [8.286, 6.605, 22.344], [1.048, 2.347, 18.742], [2.661, 1.092, 18.405], [4.632, 6.108, 18.131], [4.787, 1.358, 22.341], [4.786, 2.823, 20.952], [2.888, 4.825, 17.424], [0.551, 4.987, 14.606], [10.037, 7.758, 22.779], [1.737, 6.393, 17.84], [8.464, -0.164, 18.625], [6.535, 7.76, 22.766], [8.615, 4.502, 18.086], [4.787, 6.61, 22.336], [3.701, 8.704, 15.478], [6.535, 2.51, 22.775], [6.954, 1.133, 17.821], [1.283, 2.82, 20.951], [10.034, 5.316, 22.714], [8.293, 8.07, 20.954], [10.478, 9.796, 15.656], [10.032, 3.94, 21.244], [10.033, 2.508, 22.772], [9.894, 8.855, 19.12], [10.133, 3.865, 19.151], [1.179, 8.047, 18.628], [3.033, 3.941, 21.244], [1.531, -0.066, 14.391], [3.04, 7.759, 22.765], [2.441, 8.441, 14.001], [10.04, 0.067, 22.723], [7.773, 1.341, 15.858], [1.361, 9.53, 17.251], [3.034, 2.509, 22.771], [3.04, 9.192, 21.24], [8.292, 0.094, 20.766], [4.788, 5.345, 20.758], [8.709, 9.983, 16.678], [1.285, 1.356, 22.343], [3.041, 0.068, 22.708], [0.731, 8.005, 15.084], [2.35, 6.604, 13.293], [6.614, 9.073, 19.169], [10.379, 3.214, 15.348], [6.537, 3.941, 21.246], [8.283, 2.816, 20.951], [1.284, 6.607, 22.343], [1.234, 3.329, 16.953], [6.717, 4.236, 18.904], [8.284, 5.344, 20.762], [5.008, 8.074, 18.504], [2.814, 3.632, 19.136], [4.706, 3.635, 17.451], [1.282, 0.098, 20.762], [9.838, 1.247, 15.228], [6.543, 9.192, 21.24], [5.473, 0.487, 13.301], [5.271, 7.022, 11.779], [5.762, 0.088, 15.322], [5.476, 4.794, 18.175], [7.922, 6.214, 12.306], [3.283, 4.851, 15.483], [9.281, 6.429, 14.641], [4.825, 1.804, 18.567], [5.532, 8.439, 12.379], [2.743, 10.118, 17.903], [1.456, 7.026, 11.826], [8.746, 3.944, 14.217], [6.42, 5.837, 12.074], [9.326, 5.864, 16.906], [6.552, 2.808, 15.166], [7.681, 0.714, 13.8], [1.535, 1.992, 10.75], [1.34, 8.702, 12.246], [8.773, 3.038, 16.745]]}, "run_times": ["melt and quench of 2 cells with the learned potential PET-MAD, 64 runs (162 atoms): 2,350 to 7,315 s each on 4 vCPUs (AMD EPYC, Intel Xeon).", "r²SCAN relaxation, 128 runs (162 atoms): 141 to 1,270 s each on 16 vCPUs (AMD EPYC, Intel Xeon).", "HSE06 single point, 4 runs (162 atoms): 645 to 1,052 s each on 16 vCPUs (AMD EPYC, Intel Xeon)."]}